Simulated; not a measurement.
{"formula": "Sc4RuZn3", "space_group": "P4/mmm", "property": "relaxed structure and formation energy", "method": {"name": "r²SCAN", "program": "dft", "known_error": "On alloys and other crystals with few anions or none in our tests, it missed measured formation enthalpies by 0.05 eV per atom and volumes by 1.5% on average. Its competing phases and elements may have used any of our builds. Put on one zero, their energies agreed within 0.13 meV per atom in nine of ten, but about one magnetic run in fifty ended in another state."}, "notes": ["A learned potential took the relaxation's first steps, and DFT finished it. No distortion of lower symmetry was looked for, except any that an order of spins or orbitals brings, so the crystal may be unstable against one.", "The hull is built from a list of measured and predicted phases of these elements, in the same method. Most of those were relaxed by a learned potential and then loosely by DFT, which in a few left the potential's cell as it was.", "In our tests the cohesive energies of 22 transition metals missed by 0.4 eV per atom on average, and a compound carries its elements' errors in proportion.", "The states at the Fermi level are averaged over about 0.1 eV.", "A label such as Sc1 counts that element's sites, in the structure's order.", "The formation energy is relative to hcp Sc (ferromagnetic in r²SCAN, unlike the real metal; the moments lower that metal by about 40 meV per Sc atom), hcp Ru and hcp Zn.", "Our list of phases has no other structure of this formula, so none was compared."], "values": {"formation_energy_eV_per_atom": -0.487, "energy_above_hull_meV_per_atom": 2, "cohesive_energy_eV_per_atom": 3.84, "band_gap_eV": 0.0, "states_at_fermi_level_per_eV_per_atom": 0.61, "unenhanced_sommerfeld_coefficient_mJ_per_K2_per_mol_of_atoms": 1.44, "density_g_per_cm3": 5.51, "volume_Å3_per_atom": 17.96, "magnetic_order": "none", "dimensions_of_bonding": 3, "is_polar": false, "nearest_neighbours_Å": {"Sc–Ru": 2.77, "Sc–Zn": 2.88}, "neighbours": {"Sc1": "4 Ru at 2.77 Å, 4 Zn at 2.90 Å and 6 Sc (1 at 3.01, 4 at 3.29 and 1 at 3.42 Å)", "Sc2": "8 Zn at 2.88 Å and 6 Sc (4 at 3.29, 1 at 3.39 and 1 at 3.42 Å)", "Ru": "8 Sc at 2.77 Å and 2 Zn at 3.24 Å", "Zn1": "8 Sc at 2.88 Å and 6 Zn (4 at 3.29 and 2 at 3.38 Å)", "Zn2": "8 Sc (4 at 2.88 and 4 at 2.90 Å), 1 Ru at 3.24 Å and 5 Zn (4 at 3.29 and 1 at 3.38 Å)"}, "shortest_distances_of_other_pairs_Å": {"Ru–Ru": 3.29}, "lowest_mixture_of_other_formulas": [{"formula": "Sc6RuZn5", "space_group": "Cmmm", "share_of_atoms": 0.75, "formation_energy_eV_per_atom": -0.465, "structure_is_from": "Alexandria"}, {"formula": "Sc2RuZn", "space_group": "P4/mmm", "share_of_atoms": 0.25, "formation_energy_eV_per_atom": -0.561, "structure_is_by_analogy": true}], "energy_above_that_mixture_meV_per_atom": 2}, "structure": {"cell": {"a": 3.294, "c": 13.246}, "sites": [["Sc", "2g", 0, 0, 0.1137], ["Sc", "2g", 0, 0, 0.3722], ["Ru", "1c", 0.5, 0.5, 0], ["Zn", "1d", 0.5, 0.5, 0.5], ["Zn", "2h", 0.5, 0.5, 0.2447]], "relaxed_in": "r²SCAN", "before_relaxation": {"source": "a calculated one from the Alexandria database", "space_group": "P4/mmm", "cell": {"a": 3.3, "c": 13.408}, "sites": [["Sc", "2g", 0, 0, 0.1138], ["Sc", "2g", 0, 0, 0.3727], ["Ru", "1c", 0.5, 0.5, 0], ["Zn", "1d", 0.5, 0.5, 0.5], ["Zn", "2h", 0.5, 0.5, 0.2458]]}}, "notes_on_the_results": {"notes": ["The relaxed crystal is itself among the listed phases, one from Alexandria.", "No lower state came from starting with parallel or opposed spins."]}, "run_times": {"relaxation_and_ground_state": ["The learned potential PET-MAD, first guess at the structure, which DFT may not use (8 atoms): 19 s on 4 vCPUs (AMD EPYC).", "r²SCAN single point, 10 runs: from 7 s (8 atoms, 256 k-points, light settings) to 38 s (16 atoms, 128 k-points, spin-polarised, light settings) on 4 vCPUs (AMD EPYC), summing to 3.2 min.", "r²SCAN single point (16 atoms, 128 k-points, spin-polarised, light settings): 15 s on 16 vCPUs (AMD EPYC).", "r²SCAN relaxation (8 atoms, 256 k-points, 4 steps): 20 s on 4 vCPUs (AMD EPYC).", "r²SCAN single point with band energies (8 atoms, 288 k-points, bands at 169 k-points): 15 s on 4 vCPUs (AMD EPYC).", "Together these used 20 vCPU-minutes."]}}